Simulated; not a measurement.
{"formula": "Ba2Ca(BO3)2", "space_group": "R-3m", "property": "phonon spectrum", "method": {"name": "harmonic phonons by finite displacements in r²SCAN", "program": "The DFT code for the forces and phonopy 4.13 for the interpolation, with our own scripts for the force constants and sums", "known_error": "In our tests of r²SCAN on insulators without moments, the highest optical frequency at Γ, without any longitudinal shift, was typically 1.3% from the measured one (91 crystals) and the entropy at 298 K 1.2% (62), with nine in ten within about 6 and 4%, but one soft polar mode was 30% too low."}, "notes": ["The force constants are from frozen waves at 4 distinct wavevectors, on a superlattice that is at least 10 Å across.", "The LO–TO splitting is from Born charges and ε∞ found by perturbation theory with r²SCAN.", "The optical frequencies at Γ are without the shift of the longitudinal modes.", "The sums over the modes are given whether or not the crystal survives to each temperature, and leave out anharmonicity and thermal expansion.", "An instability between the calculated wavevectors could be missed, as could a weak one to a uniform strain.", "The Debye temperature is that of a Debye spectrum with the same mean frequency, and can lie far from the usual one, which rests on the sound waves.", "Wavevectors q are in the reciprocal axes of the conventional cell.", "The remaining notes are on the crystal's structure and ground state.", "The gap in r²SCAN is typically 20 to 30% too narrow, by our tests."], "caution": "Some of these results are doubtful; see the notes after them.", "structure": {"cell": {"a": 5.496, "c": 17.451}, "sites": [["Ba", "6c", 0, 0, 0.2198], ["Ca", "3a", 0, 0, 0], ["B", "6c", 0, 0, 0.4175], ["O", "18h", 0.1454, 0.8546, 0.5832]], "relaxed_in": "r²SCAN", "starting_structure": "a calculated one from the Open Quantum Materials Database"}, "values": {"has_imaginary_modes": false, "highest_frequency_cm-1": 1333, "optical_frequencies_at_gamma_cm-1": [38, 38, 82, 113, 142, 142, 147, 147, 172, 203, 212, 212, 260, 260, 288, 301, 306, 306, 581, 581, 586, 586, 726, 774, 925, 936, 1212, 1212, 1229, 1229], "highest_longitudinal_frequency_at_gamma_cm-1": 1333, "frequencies_at_zone_boundary_cm-1": {"q = (1/2, 0, 1/2)": [44, 53, 68, 105, 112, 118, 132, 142, 156, 165, 180, 205, 229, 232, 237, 259, 264, 290, 302, 329, 336, 582, 585, 604, 607, 730, 771, 919, 928, 1212, 1217, 1221, 1323], "q = (0, 0, 3/2)": [53, 53, 68, 68, 83, 86, 145, 145, 152, 152, 171, 184, 186, 186, 193, 276, 278, 278, 302, 302, 378, 576, 576, 590, 590, 746, 776, 932, 933, 1212, 1212, 1227, 1227], "q = (0, 1/2, 1)": [59, 67, 72, 87, 114, 118, 139, 154, 154, 191, 196, 198, 224, 230, 247, 252, 262, 271, 308, 323, 335, 576, 592, 602, 607, 734, 771, 919, 927, 1203, 1225, 1261, 1272]}, "dispersion_cm-1": {"(ζ, 0, 0)": {"ζ = 0": [0, 0, 0, 38, 38, 82, 113, 142, 142, 147, 172, 187, 203, 212, 222, 260, 260, 288, 301, 306, 399, 581, 581, 586, 589, 726, 774, 925, 936, 1212, 1212, 1229, 1333], "ζ = 3/4*": [51, 55, 72, 95, 102, 112, 134, 145, 151, 167, 178, 186, 209, 215, 219, 246, 271, 285, 303, 325, 360, 580, 587, 588, 600, 737, 772, 924, 929, 1213, 1221, 1223, 1282], "ζ = 3/2": [59, 67, 72, 87, 114, 118, 139, 154, 154, 191, 196, 198, 224, 230, 247, 252, 262, 271, 308, 323, 335, 576, 592, 602, 607, 734, 771, 919, 927, 1203, 1225, 1261, 1272]}, "(ζ, ζ, 0)": {"ζ = 0": [0, 0, 0, 38, 38, 82, 113, 142, 142, 147, 172, 187, 203, 212, 222, 260, 260, 288, 301, 306, 399, 581, 581, 586, 589, 726, 774, 925, 936, 1212, 1212, 1229, 1333], "ζ = 1/3*": [53, 62, 76, 94, 107, 129, 133, 165, 166, 185, 210, 213, 219, 220, 234, 248, 262, 300, 304, 320, 321, 585, 594, 601, 602, 732, 771, 918, 926, 1215, 1224, 1241, 1290], "ζ = 1/2": [59, 67, 72, 87, 114, 118, 139, 154, 154, 191, 196, 198, 224, 230, 247, 252, 262, 271, 308, 323, 335, 576, 592, 602, 607, 734, 771, 919, 927, 1203, 1225, 1261, 1272]}, "(0, 0, ζ)": {"ζ = 0": [0, 0, 0, 38, 38, 82, 142, 142, 147, 147, 172, 183, 203, 212, 212, 260, 260, 288, 306, 306, 373, 581, 581, 586, 586, 752, 774, 927, 936, 1212, 1212, 1229, 1229], "ζ = 3/4*": [31, 31, 56, 60, 60, 83, 141, 141, 151, 151, 176, 178, 199, 199, 200, 270, 270, 282, 304, 304, 375, 578, 578, 589, 589, 749, 775, 929, 935, 1212, 1212, 1228, 1228], "ζ = 3/2": [53, 53, 68, 68, 83, 86, 145, 145, 152, 152, 171, 184, 186, 186, 193, 276, 278, 278, 302, 302, 378, 576, 576, 590, 590, 746, 776, 932, 933, 1212, 1212, 1227, 1227]}}, "density_of_states": {"bin_width_cm-1": 100, "percent_of_modes": [13, 22, 19, 9, 0, 9, 3, 6, 0, 6, 0, 0, 11, 1]}, "mean_frequency_cm-1": 442, "mean_frequency_by_element_cm-1": {"Ba": 98, "Ca": 255, "B": 885, "O": 441}, "debye_temperature_of_the_mean_frequency_K": 849, "widest_gap_cm-1": 267, "branch_groups": [{"branches": 21, "range_cm-1": [0, 399], "kinetic_energy_percent": {"O": 52, "Ba": 29, "Ca": 14}}, {"branches": 4, "range_cm-1": [576, 607], "kinetic_energy_percent": {"O": 90}}, {"branches": 1, "range_cm-1": [726, 752], "kinetic_energy_percent": {"B": 80, "O": 20}}, {"branches": 1, "range_cm-1": [771, 776], "kinetic_energy_percent": {"B": 80, "O": 20}}, {"branches": 2, "range_cm-1": [918, 936], "kinetic_energy_percent": {"O": 99}}, {"branches": 4, "range_cm-1": [1203, 1333], "kinetic_energy_percent": {"B": 74, "O": 26}}], "zero_point_energy_meV_per_atom": 82.3, "vibrational_free_energy_meV_per_atom": {"50 K": 82, "100 K": 80, "200 K": 68, "298 K": 49, "600 K": -41, "1000 K": -213}, "vibrational_entropy_J_per_K_mol_atoms": {"50 K": 2.3, "100 K": 6.8, "200 K": 15.1, "298 K": 21.5, "600 K": 35.3, "1000 K": 46.9}, "isochoric_heat_capacity_J_per_K_mol_atoms": {"50 K": 4.1, "100 K": 9.2, "200 K": 14.5, "298 K": 17.4, "600 K": 21.8, "1000 K": 23.6}, "isochoric_specific_heat_at_298_K_J_per_g_K": 0.444, "mean_on_site_force_constant_N_per_m": {"Ba": 98, "Ca": 173, "B": 597, "O": 281}, "rms_displacement_along_one_axis_at_298_K_Å": null, "rms_displacement_along_one_axis_at_0_K_Å": null, "rms_displacement_by_axis_at_298_K_Å": null}, "ground_state": {"method": "r²SCAN", "program": "dft", "energy_above_hull_meV_per_atom": 5, "magnetic_order": "none"}, "notes_on_the_results": {"notes": ["No mode is imaginary at the wavevectors that were calculated. Between them the interpolation dips to 13i cm⁻¹ in a few modes, which is probably its own error. Calculated directly at q = (1/8, 0, 1/8), where it gave 8i, the lowest mode is 8 cm⁻¹.", "The zone's boundary is listed only where a wave doubles the cell. The softest mode there has 77% of its kinetic energy on Ba and 17% on O, and moves the atoms mostly along c. O moves furthest.", "The displacements are unsettled and may be far off, and the sums at 50 to 200 K are less sure than the rest, since they rest on the longest waves, which the interpolation makes too soft.", "The dispersion's lines are in the reciprocal axes of the conventional cell, and run from Γ up to the wave that doubles the primitive cell. A point with * is interpolated, which is least sure for the lowest branches, and can make a real mode imaginary. At ζ = 0 the longitudinal modes have their shift for that direction. Here the interpolation may well make the lowest modes too soft.", "The remaining notes are on the crystal's structure and ground state.", "The crystal lies 5 meV per atom above another structure of this formula, a measured one (COD 1510656) in space group C2/m."]}, "run_times": {"this_property": ["r²SCAN single point, 14 runs (11 atoms): from 7 s to 22 s (both of those: 128 k-points) on 4 vCPUs (Intel Xeon), summing to 4.3 min.", "r²SCAN single point, 37 runs: from 8 s (22 atoms, 64 k-points) to 37 s (88 atoms, 15 k-points) on 16 vCPUs, summing to 9.8 min.", "r²SCAN DFPT permittivity and Born charges with their ground state (11 atoms, 108 k-points, further k-points of its own for the field's response): 8 s on 16 vCPUs (AMD EPYC).", "phonopy, phonon spectrum and thermal properties from given force constants (11 atoms): 4 s on 4 vCPUs (AMD EPYC).", "phonopy, phonon density of states from given force constants (11 atoms): 3 s on 4 vCPUs (AMD EPYC).", "phonopy, phonon dispersion from given force constants (11 atoms): 2 s on 4 vCPUs (AMD EPYC).", "Together these used 2.9 vCPU-hours."]}}